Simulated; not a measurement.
{"series": "Binding of Cl⁻, to give Al(III) with n × chloride, at a net charge of +3 − n", "what_changes": "the number of ligands, n", "about": "These values are gathered from the members' own records, and the series may have further members that aren't given here. A pair of members is compared in the methods that have both. The methods disagree on it if two put it in opposite orders, each by more than any stated margin, and it's otherwise too close to tell if one is within that margin. Signs are counted likewise. A percentage is null where the mean size is within the margin. Agreement between methods doesn't show that they're right.", "quantities": [{"quantity": "log₁₀ K of binding, with 12 outer waters", "methods_and_checks": ["Single points in def2-TZVPD and SMD water, with any CCSD(T) in a local approximation (DLPNO) and near its basis limit, on B3LYP-D4's structures and vibrations of the lowest forms that a learned potential proposed, at 25 °C. Any CCSD(T) has ωB97M-V's outer waters. All methods share their arrangements, which scatter by about 6 kJ/mol a solute, so small differences between members may be chance. Against 553 binding constants that were measured, or follow from measured constants, ωB97M-V's values with 12 outer waters were 2.5 powers of ten off on average (50% of their mean size), with a mean error of +1.8. The other methods' average misses were: PBE0-D3(BJ) 3.3, r²SCAN-D4 2.9, CCSD(T) 2.5 (on 131). Between like-charged cases that differ only in the ion or the ligand, the 2741 changes were off by 67% of their measured mean size, and 92% of the 1754 of a power of ten or more had the right sign. Within one oxidation state, the 2708 changes were off by 67% of their measured mean size, and 92% of the 1736 of a power of ten or more had the right sign. The check of ωB97M-V, whose marks were 2 powers of ten, 50% and 85%, was missed."], "members": [{"member": "n = 1", "note": "[Al(H₂O)₆]³⁺ + Cl⁻ ⇌ [AlCl(H₂O)₅]²⁺ + H₂O.", "ωB97M-V": -4.2, "PBE0-D3(BJ)": -4.3, "r²SCAN-D4": -5.3, "CCSD(T)": -3.2}, {"member": "n = 2", "note": "[AlCl(H₂O)₅]²⁺ + Cl⁻ ⇌ [AlCl₂(H₂O)₄]⁺ + H₂O. Its record lists a doubt.", "ωB97M-V": -5.9, "PBE0-D3(BJ)": -5.9, "r²SCAN-D4": -6.5, "CCSD(T)": -4.8}], "agreement": {"margin": 0.5, "all methods": {"on_each_member's_sign": {"agree": 2, "disagree": 0}, "on_each_pair's_order": {"agree": 1, "disagree": 0}}, "PBE0-D3(BJ) against ωB97M-V": {"on_each_member's_sign": {"agree": 2, "disagree": 0}, "on_each_pair's_order": {"agree": 1, "disagree": 0}, "mean_difference": -0.05, "mean_absolute_difference_as_percent_of_the_mean_size": 1.0, "mean_absolute_difference_in_changes_between_members_as_percent_of_their_mean_size": 5.9}, "r²SCAN-D4 against ωB97M-V": {"on_each_member's_sign": {"agree": 2, "disagree": 0}, "on_each_pair's_order": {"agree": 1, "disagree": 0}, "mean_difference": -0.85, "mean_absolute_difference_as_percent_of_the_mean_size": 16.8, "mean_absolute_difference_in_changes_between_members_as_percent_of_their_mean_size": 29.4}, "CCSD(T) against ωB97M-V": {"on_each_member's_sign": {"agree": 2, "disagree": 0}, "on_each_pair's_order": {"agree": 1, "disagree": 0}, "mean_difference": 1.05, "mean_absolute_difference_as_percent_of_the_mean_size": 20.8, "mean_absolute_difference_in_changes_between_members_as_percent_of_their_mean_size": 5.9}}}, {"quantity": "log₁₀ K of binding, with no outer waters", "methods_and_checks": ["Single points in def2-TZVPD and SMD water, with any CCSD(T) in a local approximation (DLPNO) and near its basis limit, on B3LYP-D4's structures and vibrations of the lowest forms that a learned potential proposed, at 25 °C. Each species' form was chosen by ωB97M-V, allowing for outer waters, and so needn't be its lowest without them, or in another method. Against 553 binding constants that were measured, or follow from measured constants, ωB97M-V's values with no outer waters were 9.3 powers of ten off on average (185% of their mean size), with a mean error of +9.3. The other methods' average misses were: PBE0-D3(BJ) 10.0, r²SCAN-D4 10.1, LC-ωPBE-D3(BJ) 10.4, CCSD(T) 9.1 (on 188). Between like-charged cases that differ only in the ion or the ligand, the 2741 changes were off by 121% of their measured mean size, and 93% of the 1754 of a power of ten or more had the right sign. Within one oxidation state, the 2708 changes were off by 120% of their measured mean size, and 93% of the 1736 of a power of ten or more had the right sign. The check of ωB97M-V, whose marks were 2 powers of ten, 50% and 85%, was missed."], "members": [{"member": "n = 1", "note": "[Al(H₂O)₆]³⁺ + Cl⁻ ⇌ [AlCl(H₂O)₅]²⁺ + H₂O.", "ωB97M-V": 7.0, "PBE0-D3(BJ)": 7.7, "r²SCAN-D4": 7.1, "LC-ωPBE-D3(BJ)": 8.1, "CCSD(T)": 8.0}, {"member": "n = 2", "note": "[AlCl(H₂O)₅]²⁺ + Cl⁻ ⇌ [AlCl₂(H₂O)₄]⁺ + H₂O. Its record lists a doubt.", "ωB97M-V": 6.0, "PBE0-D3(BJ)": 6.7, "r²SCAN-D4": 6.1, "LC-ωPBE-D3(BJ)": 7.1, "CCSD(T)": 7.1}], "agreement": {"margin": 0.5, "all methods": {"on_each_member's_sign": {"agree": 2, "disagree": 0}, "on_each_pair's_order": {"agree": 1, "disagree": 0}}, "PBE0-D3(BJ) against ωB97M-V": {"on_each_member's_sign": {"agree": 2, "disagree": 0}, "on_each_pair's_order": {"agree": 1, "disagree": 0}, "mean_difference": 0.7, "mean_absolute_difference_as_percent_of_the_mean_size": 10.8, "mean_absolute_difference_in_changes_between_members_as_percent_of_their_mean_size": 0.0}, "r²SCAN-D4 against ωB97M-V": {"on_each_member's_sign": {"agree": 2, "disagree": 0}, "on_each_pair's_order": {"agree": 1, "disagree": 0}, "mean_difference": 0.1, "mean_absolute_difference_as_percent_of_the_mean_size": 1.5, "mean_absolute_difference_in_changes_between_members_as_percent_of_their_mean_size": 0.0}, "LC-ωPBE-D3(BJ) against ωB97M-V": {"on_each_member's_sign": {"agree": 2, "disagree": 0}, "on_each_pair's_order": {"agree": 1, "disagree": 0}, "mean_difference": 1.1, "mean_absolute_difference_as_percent_of_the_mean_size": 16.9, "mean_absolute_difference_in_changes_between_members_as_percent_of_their_mean_size": 0.0}, "CCSD(T) against ωB97M-V": {"on_each_member's_sign": {"agree": 2, "disagree": 0}, "on_each_pair's_order": {"agree": 1, "disagree": 0}, "mean_difference": 1.05, "mean_absolute_difference_as_percent_of_the_mean_size": 16.2, "mean_absolute_difference_in_changes_between_members_as_percent_of_their_mean_size": 10.0}}}, {"quantity": "the product's shortest bond from the centre to that ligand, in Å", "methods_and_checks": ["B3LYP-D4 in C-PCM water, with no outer waters. Each species' form was chosen by ωB97M-V, allowing for outer waters, and so needn't be its lowest without them, or in another method."], "members": [{"member": "n = 1", "note": "In [AlCl(H₂O)₅]²⁺.", "B3LYP-D4": 2.239}, {"member": "n = 2", "note": "In [AlCl₂(H₂O)₄]⁺.", "B3LYP-D4": 2.255}]}]}